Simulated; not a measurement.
{"formula": "LiGaW2O8", "space_group": "P2/c", "property": "band gap", "method": {"name": "HSE06, without phonons or spin–orbit coupling, but for the values that name the coupling", "program": "dft"}, "notes": ["HSE06's band edges were sought on its k-mesh, at points where the ground state's bands lie at or near their edges, and where its own levels pointed to a narrower gap. So a place that symmetry doesn't fix is usually taken from those bands, and is only rough.", "The change that spin–orbit coupling makes to the gap is from HSE06 made self-consistent with it.", "Coordinates of k are in the reciprocal axes of the conventional cell.", "The remaining notes are on the crystal's structure and ground state.", "A real form can lie above another if it is made at high pressure or temperature. DFT can also misrank two forms, as r²SCAN puts rutile above anatase, and hcp Co above bcc."], "caution": "The crystal's structure or ground state is in some doubt; see the notes after the results.", "structure": {"cell": {"a": 9.3, "b": 5.665, "c": 4.884, "beta": 90.41}, "sites": [["Li", "2e", 0, 0.16, 0.25], ["Ga", "2f", 0.5, 0.1681, 0.25], ["W", "4g", 0.2498, 0.316, 0.7429], ["O", "4g", 0.1278, 0.1203, 0.6007], ["O", "4g", 0.1524, 0.4005, 0.0589], ["O", "4g", 0.3698, 0.3799, 0.426], ["O", "4g", 0.3861, 0.1186, 0.9105]], "relaxed_in": "r²SCAN", "starting_structure": "a calculated one from the Materials Project"}, "values": {"band_gap_eV": 4.71, "gap_type": "indirect", "valence_top_at": "near k = (0.45, 0, 0.21)", "conduction_bottom_at": "zone-boundary point k = (0, 0.5, 0)", "least_direct_gap_eV": 4.75, "least_direct_gap_at": "zone-boundary point k = (0, 0.5, 0)", "band_gap_with_spin_orbit_eV": 4.7, "least_direct_gap_with_spin_orbit_eV": 4.74}, "ground_state": {"method": "r²SCAN", "program": "dft", "energy_above_hull_meV_per_atom": 7, "band_gap_eV": 3.63, "band_gap_with_spin_orbit_eV": 3.61, "magnetic_order": "none"}, "notes_on_the_results": {"notes": ["The remaining notes are on the crystal's structure and ground state.", "The crystal lies 7 meV per atom above another structure of this formula, one built by analogy with a form of LiInW₂O₈, in space group C2/c."], "on_the_method": {"known_error": "In our tests on 35 oxides of early transition metals to which it gave over 4 eV, HSE06's gap was always wider than the measured one, mostly an edge of absorption, by 1.0 eV on average."}}, "run_times": {"this_property": ["HSE06 single point with band energies, 2 runs (24 atoms): 21 s (18 k-points, bands at 2 k-points) and 42 s (24 k-points, bands at 8 k-points) on 16 vCPUs (AMD EPYC).", "HSE06+SOC single point with band energies (24 atoms, 18 k-points, bands at 2 k-points): 93 s on 32 vCPUs (AMD EPYC).", "Together these used 66 vCPU-minutes."]}}